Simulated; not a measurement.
{"formula": "PtAu5", "space_group": "Cmmm", "property": "optical response and colour of a metal", "method": {"name": "r²SCAN", "program": "dft", "known_error": "In our tests on 21 metals, its reflectance near 633 nm missed the measured one by 4 percentage points in the median, but by 19 to 28 in copper, TiN and AuAl₂, and in an earlier test by 38 in VN."}, "notes": ["The spectrum is that of independent particles, without local fields or spin–orbit coupling. The free electrons' damping isn't calculated, but taken as 0.1 eV. The transitions between bands are smeared by 0.1 eV, and their lifetimes, which would smooth peaks and dips, are left out.", "A reflectance is a flat surface's at normal incidence, and the colour is that of its mirror reflection in daylight. They and ε are means over polarisations. The film is free-standing and has that mean ε, and the sunlight is AM1.5G. The sphere is far smaller than the wavelength, and a value for a range is a mean over photon energy.", "r²SCAN puts the filled d bands of Au too high, so any transitions from them begin too low, in a true metal by some tenths of an eV.", "The lowest plasmon is taken as the first energy at which ε₁ rises through zero with an ε₂ under 2, or under 5 if that zero is sharp."], "caution": "The crystal's structure or ground state is in some doubt; see the notes after the results.", "values": {"unscreened_plasma_energy_of_free_electrons_eV": 7.46, "least_unscreened_plasma_energy_over_polarisations_eV": 7.22, "polarisation_of_plasmon_and_onset": "none, as they are those of the mean ε", "lowest_plasmon_eV": null, "interband_onset_eV": null, "reflectance_percent": {"450 nm": 55, "550 nm": 62, "633 nm": 69, "650 nm": 70}, "permittivity_at_633_nm": {"ε1": -11, "ε2": 13}, "interband_ε2": {"0.5 eV": 44, "0.75 eV": 24, "1 eV": 22, "1.25 eV": 15, "1.5 eV": 15, "2 eV": 12, "3 eV": 7.6, "5 eV": 5.2}, "plasmonic_quality_−ε1/ε2_at_633_nm": 0.89, "colour_CIELAB": {"L*": 84, "a*": 1, "b*": 7, "C*": 7}, "sunlight_absorbed_by_an_opaque_piece_percent": 27, "daylight_through_a_10_nm_film_percent": 33, "width_of_hyperbolic_range_eV": 0.0, "absorption_of_a_small_sphere_in_water_um2_per_um3": {"400 to 700 nm": 24, "700 to 1350 nm": 3.7}, "mean_interband_ε2_from_800_to_2500_nm": 22}, "structure": {"cell": {"a": 4.894, "b": 14.701, "c": 2.881}, "sites": [["Pt", "2a", 0, 0, 0], ["Au", "2c", 0.5, 0, 0.5], ["Au", "4i", 0, 0.3303, 0], ["Au", "4j", 0, 0.1622, 0.5]], "relaxed_in": "r²SCAN", "starting_structure": "a calculated one from the Alexandria database"}, "ground_state": {"method": "r²SCAN", "program": "dft", "energy_above_hull_meV_per_atom": 25, "magnetic_order": "none"}, "notes_on_the_results": {"notes": ["The free electrons' plasma energy is 7.46 eV (7.5 along a, 7.2 along b and 7.7 along c). The mean ε₁ first rises through zero at 4.90 eV, but with an ε₂ of 5.3 that is too damped to count as a plasmon. The mean ε has no plasmon up to 24 eV.", "The mean ε₂ of the transitions between bands is already over 1 at 0.3 eV, the lowest energy that is looked at, so no onset is given.", "At 633 nm, depending on the polarisation, it reflects 67% along a, 71% along b and 68% along c, a contrast of 4 points.", "The absorption of a small sphere of it in water has no strong, clear peak between 0.5 and 5 eV, but rises to 68 μm² per μm³ by 5 eV. The sphere's plasmon needs ε₁ near −3.5 and a small ε₂.", "From 4.72 eV to 5.10 eV, ε₁ is negative for one polarisation and positive for another. But to count as hyperbolic it has to be larger in size than ε₂ in both, and no such range is 0.05 eV wide. Within that stretch it comes nearest at 4.84 eV, where ε is −0.18 + 5.8i along a, −0.34 + 5.6i along b and 0.29 + 4.8i along c.", "The remaining notes are on the crystal's structure and ground state.", "Another structure of this formula, one from Alexandria in space group Cmmm too but with its atoms arranged differently, lies 11 meV per atom below the crystal."]}, "run_times": {"this_property": ["r²SCAN single point with independent-particle optics (6 atoms, 540 k-points, 270-point k-mesh for the optics, 96 bands, k·p interpolation between the k-points): 1.8 min on 4 vCPUs (Intel Xeon)."]}}